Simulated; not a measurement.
{"formula": "LaNi2Zn", "space_group": "R-3m", "property": "optical response and colour of a metal", "method": {"name": "r²SCAN", "program": "dft", "known_error": "In our tests on 21 metals, its reflectance near 633 nm missed the measured one by 4 percentage points in the median, but by 19 to 28 in copper, TiN and AuAl₂, and in an earlier test by 38 in VN."}, "notes": ["The spectrum is that of independent particles, without local fields or spin–orbit coupling. The free electrons' damping isn't calculated, but taken as 0.1 eV. The transitions between bands are smeared by 0.1 eV, and their lifetimes, which would smooth peaks and dips, are left out.", "A reflectance is a flat surface's at normal incidence, and the colour is that of its mirror reflection in daylight. They and ε are means over polarisations. The film is free-standing and has that mean ε, and the sunlight is AM1.5G. The sphere is far smaller than the wavelength, and a value for a range is a mean over photon energy.", "r²SCAN misplaces the f levels of La, so the transitions from or to them are unreliable.", "The lowest plasmon is taken as the first energy at which ε₁ rises through zero with an ε₂ under 2, or under 5 if that zero is sharp. The strongest peak of energy loss can lie far higher. Over 8 eV ε₁ often grazes zero, so the plasmon can be many eV wide, and another zero could have counted. Its energy hasn't been tested against measurement."], "structure": {"cell": {"a": 4.187, "c": 14.201}, "sites": [["La", "3a", 0, 0, 0], ["Ni", "6c", 0, 0, 0.1934], ["Zn", "3b", 0, 0, 0.5]], "relaxed_in": "r²SCAN", "starting_structure": "a calculated one from the Open Quantum Materials Database"}, "values": {"unscreened_plasma_energy_of_free_electrons_eV": 3.91, "least_unscreened_plasma_energy_over_polarisations_eV": 2.75, "polarisation_of_plasmon_and_onset": "across c", "lowest_plasmon_eV": 12.25, "interband_onset_eV": null, "reflectance_percent": {"450 nm": 51, "550 nm": 59, "633 nm": 58, "650 nm": 58}, "permittivity_at_633_nm": {"ε1": -2.1, "ε2": 20}, "interband_ε2": {"0.5 eV": 88, "0.75 eV": 39, "1 eV": 23, "1.25 eV": 22, "1.5 eV": 27, "2 eV": 20, "3 eV": 12, "5 eV": 4.6}, "plasmonic_quality_−ε1/ε2_at_633_nm": 0.11, "colour_CIELAB": {"L*": 81, "a*": -3, "b*": 6, "C*": 7}, "sunlight_absorbed_by_an_opaque_piece_percent": 39, "daylight_through_a_10_nm_film_percent": 24, "width_of_hyperbolic_range_eV": 0.0, "absorption_of_a_small_sphere_in_water_um2_per_um3": {"400 to 700 nm": 18, "700 to 1350 nm": 5.1}, "mean_interband_ε2_from_800_to_2500_nm": 35}, "ground_state": {"method": "r²SCAN", "program": "dft", "energy_above_hull_meV_per_atom": 0, "magnetic_order": "none"}, "notes_on_the_results": {"notes": ["The free electrons' plasma energy is 3.91 eV (4.4 across c and 2.7 along c). The plasmon is given for light polarised across c, where the crystal conducts best. That polarisation's ε₁ first rises through zero at 5.99 eV, but with an ε₂ of 3.2 that is too damped to count as a plasmon. With such a loss a zero counts only if its width is under a fifth of its energy, and this one's width is 4.16 eV. The lowest zero that is sharp, or has little loss, is the plasmon at 12.25 eV.", "Up to 8 eV, the mean ε₂ of the transitions between bands has a local peak of 5.5 at 6.2 eV. For light polarised across c, the ε₂ of the transitions between bands is already over 1 at 0.3 eV, the lowest energy that is looked at, so no onset is given. A clear window, in which it stays under 1 just above the plasmon, is looked for only where the plasmon lies under 5 eV.", "At 633 nm, by axis, ε is −6.8 + 18i across c and 7.3 + 24i along c. Depending on the polarisation, it reflects 60% across c and 53% along c, a contrast of 7 points.", "The absorption of a small sphere of it in water has no strong, clear peak between 0.5 and 5 eV, but rises to 107 μm² per μm³ by 5 eV. The sphere's plasmon needs ε₁ near −3.5 and a small ε₂.", "From 0.69 eV to 2.18 eV, ε₁ is negative for one polarisation and positive for another, and that is the widest of several such stretches. But to count as hyperbolic it has to be larger in size than ε₂ in both, and no such range is 0.05 eV wide. Within that stretch it comes nearest at 1.18 eV, where ε is −12 + 21i across c and 13 + 23i along c."]}, "run_times": {"this_property": ["r²SCAN single point with independent-particle optics (4 atoms, 972 k-points, 44 empty bands): 7.7 min on 4 vCPUs (AMD EPYC)."]}}